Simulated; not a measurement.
{"formula": "Rb2CoCrSe4", "space_group": "Fddd", "property": "magnetic ordering temperature, exchange couplings and magnons", "method": {"name": "r²SCAN linear response, with a classical Monte Carlo", "program": "The DFT code and UppASD 6.0.2"}, "notes": ["The spins are turned slightly, with all the electrons free to relax, and the energy is mapped on E = −Σ J e·e over pairs of unit vectors, so a positive J favours parallel spins.", "The Curie–Weiss temperature is much rougher than an ordering temperature, and can have the wrong sign where couplings compete.", "A coupling's neighbours are the number of such pairs that an atom of its first site has, on average.", "The remaining notes are on the crystal's structure and ground state.", "r²SCAN's large moments can open a gap in a chalcogenide or pnictide of Fe, Co or Ni that is really a metal, as FeSe is, though a real gap may also be over twice as wide.", "r²SCAN+rVV10 can choose the wrong magnetic order, or give one to a crystal that really has none."], "caution": "Some of these results are doubtful; see the notes after them.", "structure": {"origin_choice": 2, "cell": {"a": 5.608, "b": 13.537, "c": 24.06}, "sites": [["Rb", "16g", 0.125, 0.125, 0.4448], ["Co", "8a", 0.125, 0.125, 0.125], ["Cr", "8b", 0.125, 0.125, 0.625], ["Se", "32h", 0.119, 0.2797, 0.9312]], "relaxed_in": "r²SCAN+rVV10", "starting_structure": "a calculated one from the Alexandria database"}, "values": {"neel_temperature_K": 180, "mean_field_temperature_K": 910, "curie_weiss_temperature_K": -967, "model_keeps_the_order": true, "magnon_bandwidth_meV": 238, "fastest_magnon_speed_km_per_s": 40, "slowest_magnon_speed_km_per_s": 12, "mean_spins_with_what_they_induce_μB": {"Co": 2.73, "Cr": 1.78}, "chief_couplings": [{"pair": "Co–Cr", "distance_Å": 2.8, "neighbours": 2, "spins": "opposed", "J_meV": -125.1}, {"pair": "Co–Cr", "distance_Å": 7.04, "neighbours": 4, "spins": "parallel", "J_meV": 0.7}, {"pair": "Co–Co", "distance_Å": 5.61, "neighbours": 2, "spins": "parallel", "J_meV": -11.3}, {"pair": "Cr–Cr", "distance_Å": 5.61, "neighbours": 2, "spins": "parallel", "J_meV": -11.7}]}, "ground_state": {"method": "r²SCAN+rVV10", "program": "dft", "energy_above_hull_meV_per_atom": 43, "magnetic_order": "antiferromagnetic"}, "notes_on_the_results": {"notes": ["With all its spins parallel, the crystal lies 36 meV per spin above this order in r²SCAN+rVV10, which is far less than in the model. So its spins don't follow the model, and none of these values can be relied on.", "In this calculation it is an insulator, with a gap of 0.16 eV. That is judged on a k-mesh, between whose points so narrow a gap may close. The moment on Se (0.19 μB) counts as induced, and not as a spin. Induced moments are by Hirshfeld's partitioning.", "All of one atom's couplings add up to: Co +235, Cr +235 meV. In such a sum each counts as positive where it favours this order. The model fades them out between 7 and 14 Å, and each sum is of the faded ones, though the chief couplings are given whole. In the model, parallel spins lie 254 meV per spin above this order, with the structure held.", "In the model this order is stable against every small turn, so no spiral, canting or other order lies lower.", "In one direction its order has next to no stiffness, since its layers or chains are hardly coupled or since couplings cancel, and a lone layer or chain of such spins never quite orders. So the Monte Carlo's figure is only an estimate: the temperature at which the order spreads across the finite sample that was simulated, or across one of its layers. Whether and where the real crystal orders would depend on its anisotropy and on quantum fluctuations, which are left out.", "The magnons are from linear spin-wave theory without anisotropy. The highest magnons lie above this calculation's gap of about 0.16 eV, though the theory assumes that they lie far below the electrons' own excitations. So their bandwidth may be far too high.", "The response is on a k-mesh of 81 points, with a smearing of 0.05 eV. The DFT code warned that this smearing is too wide for a gap on that mesh, so the couplings may be far from those at 0 K.", "With the same couplings, quantum spins that all had one S would have mean-field and Curie–Weiss temperatures (S + 1)/S times as large as these classical ones. But the model's moments differ in size, and if the real spins do too, no such factor holds.", "For Cr, Mn, Fe and Ni, r²SCAN's couplings are usually too strong (judging by Alaei et al., arXiv:2504.15764). Classical spins order too low, which partly hides that in the temperature."]}, "run_times": {"this_property": ["r²SCAN single point (16 atoms, 40 k-points, spin-polarised, light settings): 74 s on 4 vCPUs (Intel Xeon).", "r²SCAN single point with exchange couplings (16 atoms, 81 k-points, spin-polarised): 13 min on 16 vCPUs (Intel Xeon).", "UppASD, classical Heisenberg Monte Carlo temperature scan with the model's ground state and spin waves (4 spins and 204 couplings per cell, supercells of some thousands of spins): 1.8 min on 2 vCPUs (AMD EPYC).", "Together these used 3.6 vCPU-hours."]}}